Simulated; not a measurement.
{"series": "Pt(cyclo[C(CH2)CHCHCHCH])(CH3)3* → Pt(CH3)3* + cyclo[C(CH2)CHCHCHCH]*, on the clean faces of conductors", "what_changes": "the face", "about": "These values are gathered from the members' own records, and the series may have further members that aren't given here. A pair of members is compared in the methods that have both. The methods disagree on it if two put it in opposite orders, each by more than any stated margin, and it's otherwise too close to tell if one is within that margin. Signs are counted likewise. A percentage is null where the mean size is within the margin. Agreement between methods doesn't show that they're right.", "quantities": [{"quantity": "the reaction's energy, in eV", "methods_and_checks": ["Plane-wave PAW DFT. rev-vdW-DF2 made the structures and vibrations, from starts that learned potentials proposed, and r²SCAN+rVV10, optB88-vdW and RPBE are single points on those structures. optB88-vdW is close kin to rev-vdW-DF2, so their agreement shows little, and RPBE has no dispersion, so it binds large fragments too weakly. A star marks what is adsorbed. Each fragment is alone in its cell on a clean face, where a film that grows is crowded and rough. Energies are electronic, with no zero-point energy unless they say so. Against 9 binding energies of H, O and small molecules on Ru, Rh and Ir, derived from measurements, the mean absolute error was 0.33 eV (29% of the mean size) in rev-vdW-DF2, 0.49 (43%) in r²SCAN+rVV10, 0.33 (29%) in optB88-vdW and 0.29 (25%) in RPBE. In rev-vdW-DF2, all of them were too strong. RPBE's error is mostly that of NH₃ and two alkanes, which it binds too weakly or not at all. In rev-vdW-DF2, 7 differences between them of over 0.2 eV (0.61 on average) were 25% off, and 100% had the right sign. So rev-vdW-DF2 missed our pass mark (0.2 eV and 25%, with differences under 50% off and 85% right in sign). Trends between faces are barely tested. No measured case had a halogen, a precursor or a large ligand, or was on Mo or a compound. In all 26 whole reactions that were checked against tabulated enthalpies (of metal halides, carbonyls and RuO₄), all four methods put the way from the gaseous precursor to the film too far uphill, by a mean 1.6 to 1.9 eV a molecule (47% to 57% of the mean size). Their spread doesn't show this error, and how it's shared among the steps is unknown."], "members": [{"member": "Pt(111)", "note": "Pt(cyclo[C(CH2)CHCHCHCH])(CH3)3* has a ring that lies on the slab, and holds its Pt by only one carbon, so it's well on the way to splitting.", "rev-vdW-DF2": -1.23, "r²SCAN+rVV10": -1.35, "optB88-vdW": -1.21, "RPBE": -1.54}, {"member": "PtSi(011)", "note": "Pt(cyclo[C(CH2)CHCHCHCH])(CH3)3* has a pose 0.97 eV lower in rev-vdW-DF2 that counts as broken, though its Pt–C distance is only 2.72 Å, so its energy depends on where a bond is taken to end.", "rev-vdW-DF2": -1.75, "r²SCAN+rVV10": -1.99, "optB88-vdW": -1.74, "RPBE": -1.39}], "agreement": {"margin": 0.05, "all methods but RPBE": {"on_each_member's_sign": {"agree": 2, "disagree": 0}, "on_each_pair's_order": {"agree": 1, "disagree": 0}}, "all methods": {"on_each_member's_sign": {"agree": 2, "disagree": 0}, "on_each_pair's_order": {"agree": 0, "disagree": 1}}, "r²SCAN+rVV10 against rev-vdW-DF2": {"on_each_member's_sign": {"agree": 2, "disagree": 0}, "on_each_pair's_order": {"agree": 1, "disagree": 0}, "mean_difference": -0.18, "mean_absolute_difference_as_percent_of_the_mean_size": 12.1, "mean_absolute_difference_in_changes_between_members_as_percent_of_their_mean_size": 23.1}, "optB88-vdW against rev-vdW-DF2": {"on_each_member's_sign": {"agree": 2, "disagree": 0}, "on_each_pair's_order": {"agree": 1, "disagree": 0}, "mean_difference": 0.015, "mean_absolute_difference_as_percent_of_the_mean_size": 1.0, "mean_absolute_difference_in_changes_between_members_as_percent_of_their_mean_size": 1.9}, "RPBE against rev-vdW-DF2": {"on_each_member's_sign": {"agree": 2, "disagree": 0}, "on_each_pair's_order": {"agree": 0, "disagree": 1}, "mean_difference": 0.025, "mean_absolute_difference_as_percent_of_the_mean_size": 22.5, "mean_absolute_difference_in_changes_between_members_as_percent_of_their_mean_size": 128.8}}}, {"quantity": "the barrier, as the rise from the reactants to the highest of them, the top and the products, in eV", "methods_and_checks": ["Plane-wave PAW DFT. rev-vdW-DF2 made the structures and vibrations, from starts that learned potentials proposed, and r²SCAN+rVV10, optB88-vdW and RPBE are single points on those structures. optB88-vdW is close kin to rev-vdW-DF2, so their agreement shows little, and RPBE has no dispersion, so it binds large fragments too weakly. A star marks what is adsorbed. Each fragment is alone in its cell on a clean face, where a film that grows is crowded and rough. Energies are electronic, with no zero-point energy unless they say so. Against 15 barriers of small molecules on Ru, Rh, Ir and NiAl, derived from measurements (three are those of functionals that match molecular beams, one of them RPBE), the mean absolute error was 0.41 eV (46% of the mean size) in rev-vdW-DF2, 0.50 (55%) in r²SCAN+rVV10, 0.35 (39%) in optB88-vdW and 0.16 (18%) in RPBE. On average rev-vdW-DF2 put the 7 from the gas 0.56 eV (77%) too low, the 5 splittings on the surface 0.29 eV (31%) too low and the 3 recombinations 0.28 eV (22%) too high. In rev-vdW-DF2, 29 differences between them of over 0.2 eV (0.87 on average) were 58% off, and 86% had the right sign. So rev-vdW-DF2 missed our pass mark (0.2 eV and 25%, with differences under 50% off and 85% right in sign). RPBE met it. Trends between faces are barely tested. No measured case had a halogen, a precursor or a large ligand, or was on Mo or a silicide. In all 26 whole reactions that were checked against tabulated enthalpies (of metal halides, carbonyls and RuO₄), all four methods put the way from the gaseous precursor to the film too far uphill, by a mean 1.6 to 1.9 eV a molecule (47% to 57% of the mean size). Their spread doesn't show this error, and how it's shared among the steps is unknown."]}]}